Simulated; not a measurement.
{"material": "amorphous Ge₂₁S₇₉", "family": "selector and phase-change alloys", "design": {"base": "S", "second": "Ge", "second_percent": 21, "third": null, "third_percent": 0, "fourth": null, "fourth_percent": 0}, "nominal_atomic_percent": {"Ge": 21.0, "S": 79.0}, "method": "One cell of this glass, which learned potentials quenched from the melt and DFT then relaxed. One cell's values scatter about the glass's. The melts were cooled under a load, which was chosen to bring six trial glasses near their measured densities. So fast a quench leaves more disorder than a real glass has, and the composition may really crystallise or unmix. VASP then calculated the cells in r²SCAN+rVV10 at one k-point, without spin. A learned potential proposes how the ions follow a strain or a field, and directions in which it slides are pinned. That can leave one cell's modulus a fifth too high. The moduli are Voigt's averages, an upper bound. Neighbours are counted within 0.4 Å of the sum of their covalent radii but not across four-membered rings, and their means are over the atoms. The mean bond length averages each kind of bond's median. The formation energy is from the elements' crystals and molecules, with no correction. The electrons' responses are plain r²SCAN's. The spectrum is of independent electrons on a finer mesh, with the empty bands raised by HSE06's shift. Tauc's line is fitted where α is 100,000 to 400,000 per cm. The index is at 1550 nm, from that spectrum alone. The index leaves out the defects' absorption, below the Tauc gap or under 0.25 eV in r²SCAN. A nearly gapless cell's index can be a fifth from the others'.", "check_against_measurements": {"summary": "Against measurements on chalcogenide films and glasses, this method's mean error, and its root-mean-square error in a change, were: density 3% low and 4% (32 cases, and 1 with no value); Young's modulus 14% low and 20% (32 cases); index 7% high and 11% (18 cases); dielectric constant κ 4% high and 24% (8 cases, and 2 with no value); Tauc gap 22% low and 29% (27 cases). Over amorphous materials of all sorts, they were 1% high and 2% for 50 bond lengths, and 1% high and 13% for 53 coordination numbers. Between like materials the Tauc gap did no better than predicting no change. There were too few cases to judge dielectric constant κ. No formation energy or thermal conductivity was compared.", "properties": {"density": {"bar": "met", "least_change_taken_as_resolved": "10%"}, "Young's modulus": {"bar": "missed, with an error in a change of 20%, against a bar of 13% and 44% for predicting no change", "least_change_taken_as_resolved": "22%"}, "refractive index": {"bar": "missed, with an error in a change of 11%, against a bar of 3.5% and 22% for predicting no change", "least_change_taken_as_resolved": "13%"}, "mean bond length": {"bar": "missed, with an error in a change of 2.7% among films, against a bar of 2% and 22% for predicting no change", "least_change_taken_as_resolved": "4%"}, "mean coordination number": {"bar": "missed, with an error in a change of 13% (15% among films), against a bar of 10% and 69% for predicting no change", "least_change_taken_as_resolved": "17%"}}, "failed": {"Tauc gap, between like materials": "an error in a change of 29%, against a bar of 9% and 24% for predicting no change"}}, "atoms_in_the_cell": {"Ge": 21, "S": 79}, "density_g_per_cm3": 2.463, "youngs_modulus_gpa": 10.152, "mean_coordination": 2.42, "mean_bond_length_angstrom": 2.184, "formation_energy_ev_per_atom": -0.154, "static_dielectric_constant": 5.342, "refractive_index": 2.058, "bulk_modulus_gpa": 9.545, "shear_modulus_gpa": 3.837, "electronic_dielectric_constant": 4.309, "hse06_gap_between_levels_at_gamma_ev": 2.979, "failures": [], "structure_from_the_learned_potential": {"cubic_cell_side_angstrom": 13.936, "positions_angstrom": {"Ge": [[2.724, 6.241, 9.211], [0.833, 5.536, 1.662], [3.687, 0.667, 12.435], [7.933, 13.187, 9.79], [8.62, 2.612, 9.999], [5.436, 1.597, 6.066], [9.725, 3.099, 3.148], [2.461, 8.656, 7.595], [12.999, 3.706, 3.809], [13.132, 9.942, 7.898], [4.973, 7.571, 5.317], [10.585, 9.542, 5.766], [3.911, 8.466, 0.529], [7.56, 8.734, 4.87], [9.62, 4.7, 11.822], [0.319, 0.458, 11.856], [4.576, 4.304, 6.668], [2.975, 0.044, 9.76], [2.85, 5.778, 12.609], [7.935, 11.013, 7.229], [12.874, 2.881, 9.647]], "S": [[12.608, 8.729, 6.083], [7.763, 4.05, 3.66], [10.414, 11.245, 10.896], [8.039, 4.76, 10.225], [3.4, 2.04, 10.67], [3.63, 8.275, 9.447], [5.799, 7.224, 0.469], [6.351, 2.708, 3.018], [0.731, 11.173, 3.261], [13.192, 9.674, 12.686], [6.368, 0.981, 4.125], [2.844, 13.414, 4.178], [6.773, 12.437, 1.063], [10.106, 1.132, 4.232], [9.861, 2.334, 8.124], [2.625, 4.683, 0.617], [4.059, 5.61, 4.952], [4.254, 10.631, 0.017], [6.889, 11.237, 10.217], [5.324, 13.62, 7.285], [4.459, 4.907, 8.777], [11.462, 1.292, 8.82], [12.932, 4.599, 0.785], [10.366, 0.524, 1.18], [9.622, 8.197, 4.276], [1.354, 6.71, 7.512], [3.557, 9.227, 5.748], [3.322, 13.426, 7.618], [8.627, 13.083, 7.661], [6.087, 10.668, 8.432], [2.644, 7.964, 12.732], [13.773, 0.33, 3.512], [4.1, 12.761, 11.253], [8.822, 5.336, 13.856], [5.152, 1.265, 0.092], [11.028, 4.769, 3.816], [9.935, 2.487, 11.782], [9.246, 13.875, 2.782], [7.331, 10.943, 5.099], [9.409, 9.73, 11.741], [1.786, 0.939, 3.187], [12.468, 8.682, 9.619], [11.588, 5.691, 11.381], [2.673, 11.789, 2.928], [5.919, 6.963, 12.388], [13.194, 2.778, 1.742], [3.426, 2.532, 5.982], [5.981, 8.197, 3.403], [11.937, 4.951, 9.51], [10.043, 6.741, 0.753], [0.784, 7.78, 1.652], [0.204, 1.801, 6.675], [0.839, 5.027, 3.855], [6.597, 3.341, 6.837], [0.056, 8.853, 10.97], [1.772, 0.494, 13.545], [0.724, 3.033, 8.229], [12.118, 11.948, 7.927], [6.78, 7.566, 6.612], [8.938, 8.53, 0.751], [6.828, 0.128, 13.728], [9.663, 2.455, 0.974], [12.546, 2.702, 5.779], [6.304, 10.828, 13.835], [0.798, 13.491, 9.885], [1.51, 5.341, 10.87], [13.504, 2.548, 11.757], [9.505, 13.036, 11.388], [6.894, 1.198, 10.165], [10.014, 9.939, 13.776], [12.359, 12.349, 5.946], [9.438, 9.423, 7.693], [2.644, 8.159, 2.409], [12.689, 13.039, 12.705], [1.313, 10.542, 7.83], [10.641, 11.673, 5.029], [4.953, 5.189, 12.03], [13.552, 12.613, 2.298], [0.06, 11.465, 13.176]]}}, "structure_relaxed_by_dft": {"cubic_cell_side_angstrom": 13.985, "positions_angstrom": {"Ge": [[2.796, 6.249, 9.226], [0.805, 5.435, 1.607], [3.743, 0.66, 12.48], [8.048, 13.329, 9.812], [8.734, 2.699, 9.938], [5.455, 1.65, 5.96], [9.7, 3.026, 3.071], [2.56, 8.734, 7.692], [13.042, 3.568, 3.77], [13.235, 9.983, 8.079], [5.079, 7.701, 5.421], [10.76, 9.653, 5.826], [3.863, 8.497, 0.692], [7.708, 8.825, 4.93], [9.682, 4.737, 11.853], [0.363, 0.583, 11.867], [4.609, 4.353, 6.631], [3.034, 0.181, 9.766], [2.896, 5.918, 12.632], [8.088, 11.111, 7.287], [12.962, 2.971, 9.68]], "S": [[12.776, 8.829, 6.195], [7.761, 4.066, 3.52], [10.425, 11.29, 11.001], [8.144, 4.849, 10.208], [3.521, 2.121, 10.773], [3.842, 8.216, 9.448], [5.796, 7.304, 0.573], [6.321, 2.744, 2.901], [0.068, 10.982, 3.094], [13.342, 9.809, 12.779], [6.327, 1.007, 4.002], [2.095, 12.996, 4.597], [7.041, 12.25, 0.565], [9.977, 1.078, 4.215], [10.016, 2.394, 8.086], [2.668, 4.739, 0.542], [4.068, 5.781, 5.023], [4.199, 10.722, 0.652], [6.959, 11.41, 10.255], [5.346, 13.745, 7.217], [4.421, 4.781, 8.785], [11.586, 1.347, 8.852], [12.95, 4.467, 0.756], [10.379, 0.413, 1.172], [9.779, 8.314, 4.315], [1.422, 6.807, 7.551], [3.667, 9.373, 5.869], [3.353, 13.622, 7.617], [8.792, 13.182, 7.705], [6.213, 10.79, 8.46], [2.71, 8.118, 12.821], [13.292, 0.086, 3.418], [4.082, 12.834, 11.225], [8.843, 5.304, 13.886], [5.278, 1.078, 0.071], [11.058, 4.638, 3.82], [10.039, 2.526, 11.731], [9.249, 13.797, 2.743], [7.505, 11.047, 5.148], [9.336, 9.916, 11.961], [1.305, 0.587, 3.515], [12.516, 8.675, 9.758], [11.678, 5.722, 11.467], [2.068, 11.456, 3.242], [5.938, 7.123, 12.533], [13.18, 2.64, 1.698], [3.46, 2.612, 5.831], [6.079, 8.311, 3.498], [12.014, 5.039, 9.574], [10.066, 6.673, 0.782], [0.657, 7.682, 1.604], [0.349, 1.842, 6.744], [0.876, 4.865, 3.788], [6.634, 3.398, 6.742], [0.045, 8.795, 11.123], [1.809, 0.569, 13.581], [0.707, 3.241, 8.189], [12.229, 11.986, 8.152], [6.916, 7.659, 6.684], [9.001, 8.495, 0.798], [6.906, 13.969, 13.438], [9.653, 2.33, 0.916], [12.686, 2.441, 5.715], [5.985, 10.81, 13.569], [0.831, 13.759, 9.847], [1.541, 5.455, 10.909], [13.594, 2.671, 11.805], [9.643, 13.174, 11.4], [6.986, 1.307, 10.072], [10.118, 9.916, 13.954], [12.556, 12.434, 6.183], [9.589, 9.507, 7.742], [2.458, 8.122, 2.463], [12.805, 13.136, 12.624], [1.388, 10.58, 8.1], [10.863, 11.811, 5.17], [5.014, 5.347, 12.07], [13.279, 12.551, 2.013], [0.217, 11.612, 13.059]]}}, "run_times": ["melt and quench on a learned NEP in LAMMPS, and an anneal on PET-MAD-S 1.6, 6 runs (100 atoms): 1,115 to 1,192 s each on 4 vCPUs (AMD EPYC).", "r²SCAN+rVV10 relaxation in VASP, 6 runs (100 atoms): 334 to 963 s each on 16 vCPUs (AMD EPYC, Intel Xeon).", "r²SCAN response to a field in VASP, 4 runs (100 atoms): 1,026 to 2,479 s each on 16 vCPUs (AMD EPYC, Intel Xeon).", "r²SCAN+rVV10 force constants in VASP, 4 runs (100 atoms): 378 to 603 s each on 16 vCPUs (AMD EPYC, Intel Xeon).", "r²SCAN+rVV10 elastic constants in VASP, with no result: 772 s on 16 vCPUs (Intel Xeon).", "HSE06 levels in VASP, 4 runs (100 atoms): 124 to 164 s each on 16 vCPUs (AMD EPYC, Intel Xeon).", "r²SCAN optical spectrum in VASP, 4 runs (100 atoms): 409 to 645 s each on 16 vCPUs (AMD EPYC, Intel Xeon).", "r²SCAN+rVV10 elastic constants in VASP, 5 runs (100 atoms): 797 to 1,069 s each on 16 vCPUs (AMD EPYC, Intel Xeon)."]}